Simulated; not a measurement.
{"formula": "CoAuS2", "space_group": "P6_3/mmc", "property": "Seebeck coefficient against doping and temperature", "of": {"carriers": "electrons"}, "method": {"name": "Boltzmann equation at a constant relaxation time, on r²SCAN's bands with spin–orbit coupling", "program": "The DFT code and BoltzTraP2 26.3.1", "known_error": "In our tests on 18 doped crystals with gaps under 1 eV in r²SCAN, it missed 76 measured coefficients by 24 μV/K in the median, and nine in ten by under 100. Our checks add no k-points between the lines that a note describes, so a value can occasionally be off by several times what they show, above all where many bands cross near an edge, as in a supercell."}, "notes": ["Each mass is that of one parabolic band with as many electrons and the same conductivity or Seebeck coefficient. Those are of the electrons alone, and count the undoped crystal's own among them.", "The values without an axis are for grains of all orientations side by side.", "While one sign of carrier conducts, the coefficient depends on how the relaxation time changes with energy, and not on its length. The second set of values has scattering in proportion to the density of states, which in doped crystals missed measurements by more, nearly always falling short, and sometimes had the wrong sign.", "Doping only moves the Fermi level in the static crystal's bands, which is crude at 10²¹ per cm³. Phonon drag and polarons are left out, and whether the crystal can be so doped or so heated isn't calculated.", "The remaining notes are on the crystal's structure and ground state.", "With spin–orbit coupling a gap in r²SCAN is usually too narrow, so it needn't be nearer the real one than the gap without."], "caution": "Some of these results are doubtful; see the notes after them.", "structure": {"cell": {"a": 3.356, "c": 13.816}, "sites": [["Co", "2a", 0, 0, 0], ["Au", "2c", "1/3", "2/3", 0.25], ["S", "4f", "1/3", "2/3", 0.0825]], "relaxed_in": "r²SCAN", "starting_structure": "a calculated one from the Alexandria database"}, "values": {"net_doping_per_cm3": [1e+18, 1e+19, 1e+20, 1e+21], "seebeck_coefficient_microvolt_per_K": {"300 K": [-590, -393, -206, -84], "600 K": [-306, -474, -309, -142], "900 K": [-182, -255, -346, -179]}, "seebeck_coefficient_with_scattering_by_density_of_states_microvolt_per_K": {"300 K": [-533, -336, -150, -32], "600 K": [null, -371, -235, -86], "900 K": [-1, -74, -261, -127]}, "seebeck_coefficient_by_axis_microvolt_per_K": {"a": {"300 K": [-589, -392, -205, -81], "600 K": [-404, -480, -305, -136], "900 K": [-253, -310, -344, -171]}, "c": {"300 K": [-590, -393, -207, -86], "600 K": [-223, -467, -314, -147], "900 K": [-126, -209, -348, -187]}}, "conductivity_over_relaxation_time_1e18_per_ohm_m_s": {"300 K": [0.049, 0.49, 4.8, 44], "600 K": [0.16, 0.48, 4.5, 42], "900 K": [1.2, 1.3, 4.3, 39]}, "conductivity_over_relaxation_time_by_axis_1e18_per_ohm_m_s": {"a": {"300 K": [0.038, 0.38, 3.8, 34], "600 K": [0.11, 0.37, 3.5, 31], "900 K": [0.8, 0.91, 3.2, 29]}, "c": {"300 K": [0.07, 0.7, 6.9, 65], "600 K": [0.26, 0.71, 6.5, 62], "900 K": [2.0, 2.1, 6.5, 60]}}, "undoped_seebeck_coefficient_microvolt_per_K": {"300 K": -285, "600 K": -206, "900 K": -173}, "undoped_seebeck_coefficient_with_scattering_by_density_of_states_microvolt_per_K": {"300 K": 130, "600 K": null, "900 K": 8}, "undoped_seebeck_coefficient_by_axis_microvolt_per_K": {"a": {"300 K": -490, "600 K": -329, "900 K": -245}, "c": {"300 K": null, "600 K": -108, "900 K": -116}}, "undoped_conductivity_over_relaxation_time_1e18_per_ohm_m_s": {"300 K": 0.00065, "600 K": 0.15, "900 K": 1.2}, "undoped_conductivity_over_relaxation_time_by_axis_1e18_per_ohm_m_s": {"a": {"300 K": 0.00044, "600 K": 0.098, "900 K": 0.78}, "c": {"300 K": 0.0011, "600 K": 0.25, "900 K": 2.0}}, "undoped_carriers_of_each_sign_per_cm3": {"300 K": 8400000000000000.0, "600 K": 2.1e+18, "900 K": 1.8e+19}, "fermi_level_above_the_conduction_band_bottom_eV": {"300 K": [-0.11, -0.05, 0.02, 0.15], "600 K": [-0.23, -0.16, -0.04, 0.12], "900 K": [-0.25, -0.24, -0.12, 0.09]}, "conductivity_mass_in_electron_masses": {"300 K": [0.58, 0.58, 0.58, 0.64], "600 K": [0.62, 0.62, 0.63, 0.68], "900 K": [0.68, 0.68, 0.68, 0.72]}, "seebeck_mass_in_electron_masses": {"300 K": [2.1, 2.1, 2.2, 2.9], "600 K": [2.5, 2.5, 2.5, 2.8], "900 K": [2.6, 2.6, 2.6, 2.7]}, "highest_power_factor_over_relaxation_time_1e10_W_per_m_K2_s": {"300 K": 31, "600 K": 84, "900 K": 130}, "doping_at_that_power_factor_per_cm3": {"300 K": 1e+21, "600 K": 1e+21, "900 K": 1e+21}, "seebeck_coefficient_at_that_power_factor_microvolt_per_K": {"300 K": -84, "600 K": -142, "900 K": -179}, "with_a_coefficient_of_at_least_100_microvolt_per_K": {"highest_power_factor_over_relaxation_time_1e10_W_per_m_K2_s": {"300 K": 29}, "doping_at_that_power_factor_per_cm3": {"300 K": 6e+20}, "seebeck_coefficient_at_that_power_factor_microvolt_per_K": {"300 K": -101}}, "gap_of_these_bands_eV": 0.45}, "ground_state": {"method": "r²SCAN", "program": "dft", "energy_above_hull_meV_per_atom": 0, "magnetic_order": "none"}, "notes_on_the_results": {"notes": ["The undoped crystal's own electrons and holes change the coefficient by 10 μV/K or more up to 10¹⁹ per cm³ at 600 K and up to 10²⁰ at 900 K, and the second set's often at heavier doping and lower temperature too. Those values hang on the gap, and on giving electrons and holes the same relaxation time. r²SCAN usually makes a gap too narrow. HSE06 gives these bands a gap of 1.17 eV.", "The bands have a gap of 0.45 eV, against a gap of 0.55 eV without spin–orbit coupling.", "The sums count the calculated bands' states within 1.2 eV of the band edges, with BoltzTraP2's limit on the Fermi function's argument (fd._FD_XMAX) set to 60. For the second set, our script finds the mean squared velocity at each energy in bins of 0.005 meV, on up to eight randomly shifted k-meshes.", "BoltzTraP2 interpolated the bands from 378 k-points that symmetry leaves distinct, and misses further points near the edges by about 1 meV. The crystal's lattice planes lie up to 13.8 Å apart, so each k-point near a band edge was put on a line of 12 across the zone, at right angles to those planes. As a check, the sums were repeated with lines of half as many, and with a Fourier series that is smoother from one line to the next, each time with other random shifts. That changes the given tables of Seebeck coefficients and conductivities by 5% or less, with a coefficient's size taken as at least 86 μV/K and at most 500. Any that it changes by over 5%, or doesn't give, is null, as is an axis's coefficient wherever its conductivity is. So is any mass or power factor that rests on one, or itself changes by over 10%, or whose best doping isn't settled.", "The undoped values hang on the gap, and the coefficient above all on the assumption that electrons and holes have the same relaxation time. At 300 and 900 K the two sets disagree even in its sign, so the bands alone don't settle it. At 300 K they hold only for a perfect crystal, since a real one's defects can outnumber so few carriers.", "The highest power factor is sought among the dopings of 10¹⁷ to 10²¹ per cm³ that give the coefficient the carriers' own sign, and leave the Fermi level within 0.5 eV of the gap. At 300, 600 and 900 K it is still rising at one of those limits. At 300 K its coefficient is under 100 μV/K in size, so the carriers' own conduction of heat would leave a poor thermoelectric.", "The remaining notes are on the crystal's structure and ground state.", "At its size, the gap in r²SCAN is typically 20 to 40% too narrow, by our tests, and can be under half the real one."]}, "run_times": {"this_property": ["r²SCAN+SOC single point with band energies, 3 runs (8 atoms, 243 k-points): from 6 s (bands at 50 k-points) to 18 s (bands at 32 k-points) on 16 vCPUs, summing to 32 s.", "r²SCAN+SOC single point with band energies (8 atoms, 243 k-points, bands at 230 k-points): 76 s on 4 vCPUs (Intel Xeon).", "BoltzTraP2, band interpolation and Boltzmann transport, 3 runs (8 atoms, 9 bands): from 16 s (378 irreducible k-points) to 20 s (258 irreducible k-points) on 4 vCPUs (AMD EPYC), summing to 54 s.", "Together these used 17 vCPU-minutes."]}}